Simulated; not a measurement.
{"series": "Zr in place of Hf, at charge 0, at the grain boundaries of HfO2 (monoclinic)", "what_changes": "the boundary", "about": "These values are gathered from the members' own records, and the series may have further members that aren't given here. A pair of members is compared in the methods that have both. The methods disagree on it if two put it in opposite orders, each by more than any stated margin, and it's otherwise too close to tell if one is within that margin. Signs are counted likewise. A percentage is null where the mean size is within the margin. Agreement between methods doesn't show that they're right.", "quantities": [{"quantity": "segregation energy, in eV: the guest's lowest form at the boundary less its lowest in the bulk, so negative where it's bound", "methods_and_checks": ["r²SCAN relaxations, from a learned potential's search, with the other methods as single points on those structures, scaled to their own lattices. They're at 0 K, with one guest in a small periodic cell. DD-PBE0 is the dielectric-dependent hybrid, with 22.0% of exact exchange, from r²SCAN's ε∞ of the crystal. A guest is kept to its named sort of site, in the bulk too, though it may prefer another. In our tests on 5 cases in oxides, twice the area moved the lowest segregation energy by 0.07 eV on average (12% of the mean size, and at most 0.29 eV). Harder searches on other potentials found a form over 0.05 eV lower, in the bulk or at the boundary, in none of 12 random cases. Our segregation energies in oxides have no lab check, as we found no usable measurement."], "members": [{"member": "(100) twin boundary", "r²SCAN": 0.0, "HSE06": 0.0, "DD-PBE0": 0.0, "PBEsol": 0.0}, {"member": "(110) twin boundary", "r²SCAN": -0.03, "HSE06": -0.03, "DD-PBE0": -0.03, "PBEsol": -0.03}, {"member": "(101) twin boundary", "r²SCAN": -0.05, "HSE06": -0.04, "DD-PBE0": -0.04, "PBEsol": -0.04}, {"member": "(011) twin boundary", "r²SCAN": -0.09, "HSE06": -0.06, "DD-PBE0": -0.06, "PBEsol": -0.07}, {"member": "(-111) twin boundary", "r²SCAN": -0.11, "HSE06": -0.1, "DD-PBE0": -0.1, "PBEsol": -0.08}], "agreement": {"margin": 0.05, "all methods": {"on_each_member's_sign": {"agree": 2, "disagree": 0, "too_close_to_tell": 3}, "on_each_pair's_order": {"agree": 2, "disagree": 0, "too_close_to_tell": 8}}, "HSE06 against r²SCAN": {"on_each_member's_sign": {"agree": 2, "disagree": 0, "too_close_to_tell": 3}, "on_each_pair's_order": {"agree": 4, "disagree": 0, "too_close_to_tell": 6}, "mean_difference": 0.01, "mean_absolute_difference_as_percent_of_the_mean_size": 17.9, "mean_absolute_difference_in_changes_between_members_as_percent_of_their_mean_size": 25.0}, "DD-PBE0 against r²SCAN": {"on_each_member's_sign": {"agree": 2, "disagree": 0, "too_close_to_tell": 3}, "on_each_pair's_order": {"agree": 4, "disagree": 0, "too_close_to_tell": 6}, "mean_difference": 0.01, "mean_absolute_difference_as_percent_of_the_mean_size": 17.9, "mean_absolute_difference_in_changes_between_members_as_percent_of_their_mean_size": 25.0}, "PBEsol against r²SCAN": {"on_each_member's_sign": {"agree": 2, "disagree": 0, "too_close_to_tell": 3}, "on_each_pair's_order": {"agree": 2, "disagree": 0, "too_close_to_tell": 8}, "mean_difference": 0.012, "mean_absolute_difference_as_percent_of_the_mean_size": 21.4, "mean_absolute_difference_in_changes_between_members_as_percent_of_their_mean_size": 28.6}}}, {"quantity": "change in the ideal work of separation, in eV for each guest, when the boundary is parted into two free faces, with the guest in its lowest form on or just under either face", "methods_and_checks": ["r²SCAN relaxations, from a learned potential's search, with the other methods as single points on those structures, scaled to their own lattices. They're at 0 K, with one guest in a small periodic cell. DD-PBE0 is the dielectric-dependent hybrid, with 22.0% of exact exchange, from r²SCAN's ε∞ of the crystal. A guest is kept to its named sort of site, in the bulk too, though it may prefer another. In our tests on 5 cases in oxides, twice the area moved the lowest segregation energy by 0.07 eV on average (12% of the mean size, and at most 0.29 eV). Harder searches on other potentials found a form over 0.05 eV lower, in the bulk or at the boundary, in none of 12 random cases. Too few measurements could be compared to pass or fail our changes to cohesion in oxides. r²SCAN had the wrong sign for the only guest with a value, which loose tests find to strengthen Al₂O₃'s boundaries."], "members": [{"member": "(100) twin boundary", "r²SCAN": -0.17, "HSE06": -0.16, "DD-PBE0": -0.16, "PBEsol": -0.16}, {"member": "(110) twin boundary", "r²SCAN": -0.16, "HSE06": -0.13, "DD-PBE0": -0.13, "PBEsol": -0.13}, {"member": "(101) twin boundary", "r²SCAN": -0.05, "HSE06": -0.07, "DD-PBE0": -0.06, "PBEsol": -0.05}, {"member": "(011) twin boundary", "r²SCAN": -0.13, "HSE06": -0.11, "DD-PBE0": -0.11, "PBEsol": -0.12}, {"member": "(-111) twin boundary", "r²SCAN": -0.01, "HSE06": 0.0, "DD-PBE0": 0.0, "PBEsol": -0.01}], "agreement": {"margin": 0.05, "all methods": {"on_each_member's_sign": {"agree": 3, "disagree": 0, "too_close_to_tell": 2}, "on_each_pair's_order": {"agree": 5, "disagree": 0, "too_close_to_tell": 5}}, "HSE06 against r²SCAN": {"on_each_member's_sign": {"agree": 3, "disagree": 0, "too_close_to_tell": 2}, "on_each_pair's_order": {"agree": 5, "disagree": 0, "too_close_to_tell": 5}, "mean_difference": 0.01, "mean_absolute_difference_as_percent_of_the_mean_size": 17.3, "mean_absolute_difference_in_changes_between_members_as_percent_of_their_mean_size": 25.6}, "DD-PBE0 against r²SCAN": {"on_each_member's_sign": {"agree": 3, "disagree": 0, "too_close_to_tell": 2}, "on_each_pair's_order": {"agree": 5, "disagree": 0, "too_close_to_tell": 5}, "mean_difference": 0.012, "mean_absolute_difference_as_percent_of_the_mean_size": 15.4, "mean_absolute_difference_in_changes_between_members_as_percent_of_their_mean_size": 20.9}, "PBEsol against r²SCAN": {"on_each_member's_sign": {"agree": 3, "disagree": 0, "too_close_to_tell": 2}, "on_each_pair's_order": {"agree": 6, "disagree": 0, "too_close_to_tell": 4}, "mean_difference": 0.01, "mean_absolute_difference_as_percent_of_the_mean_size": 9.6, "mean_absolute_difference_in_changes_between_members_as_percent_of_their_mean_size": 16.3}}}]}